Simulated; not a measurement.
{"formula": "ScPSe4", "space_group": "P-1", "property": "electric field gradients and quadrupole couplings", "method": {"name": "r²SCAN+rVV10", "program": "dft", "known_error": "In our tests on 74 crystals, 83 quadrupole couplings of various elements lay typically 10% from the measured ones, and within 25% four times in five, though small ones can be far off."}, "notes": ["The gradients are for atoms at rest. Vzz is the tensor's principal value of largest size. A coupling is the size of eQVzz/h, for the isotope's tabulated quadrupole moment Q (Stone, IAEA, INDC(NDS)-0833, 2021). A site's number counts its element's sites in the structure's order.", "The remaining notes are on the crystal's structure and ground state.", "The gap in r²SCAN+rVV10 is typically 20 to 30% too narrow, by our tests."], "caution": "Some of these results are doubtful; see the notes after them.", "structure": {"cell": {"a": 6.527, "b": 6.796, "c": 6.942, "alpha": 84.5, "beta": 88.75, "gamma": 80.76}, "sites": [["Sc", "2i", 0.2047, 0.1929, 0.0652], ["P", "2i", 0.3113, 0.7704, 0.8079], ["Se", "2i", 0.0732, 0.0416, 0.7411], ["Se", "2i", 0.1122, 0.54, 0.7774], ["Se", "2i", 0.4127, 0.2597, 0.3739], ["Se", "2i", 0.4082, 0.7809, 0.1107]], "relaxed_in": "r²SCAN+rVV10", "starting_structure": "a calculated one from the Alexandria database"}, "values": {"sites": {"Sc": {"Vzz_1e21_V_per_m2": -1.58, "asymmetry": 0.81, "Vzz_axis": "at 27° to its shortest bond (to Se)", "isotope": "45Sc", "quadrupole_coupling_size_MHz": 8.43, "highest_NQR_line_MHz": 1.68}, "P": {"Vzz_1e21_V_per_m2": -1.19, "asymmetry": 0.29}, "Se1": {"Vzz_1e21_V_per_m2": 41.3, "asymmetry": 0.12}, "Se2": {"Vzz_1e21_V_per_m2": 42.1, "asymmetry": 0.11}, "Se3": {"Vzz_1e21_V_per_m2": 44.2, "asymmetry": 0.1}, "Se4": {"Vzz_1e21_V_per_m2": 41.8, "asymmetry": 0.19}}}, "ground_state": {"method": "r²SCAN+rVV10", "program": "dft", "energy_above_hull_meV_per_atom": 0, "magnetic_order": "none"}, "notes_on_the_results": {"notes": ["Where the asymmetry is near 1, Vzz's sign and axis say little."]}, "run_times": {"this_property": ["r²SCAN+rVV10 single point with electric field gradients (12 atoms, 144 k-points): 16 s on 16 vCPUs (AMD EPYC)."]}}